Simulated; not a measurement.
{"formula": "Zr2Zn3Al3", "space_group": "Pmmm", "property": "relaxed structure and formation energy", "method": {"name": "r²SCAN", "program": "dft", "known_error": "On alloys and other crystals with few anions or none in our tests, it missed measured formation enthalpies by 0.05 eV per atom and volumes by 1.5% on average. Its competing phases and elements may have used any of our builds. Put on one zero, their energies agreed within 0.13 meV per atom in nine of ten, but about one magnetic run in fifty ended in another state."}, "notes": ["A learned potential took the relaxation's first steps, and DFT finished it. No distortion of lower symmetry was looked for, except any that an order of spins or orbitals brings, so the crystal may be unstable against one.", "The hull is built from a list of measured and predicted phases of these elements, in the same method. Most of those were relaxed by a learned potential and then loosely by DFT, which in a few left the potential's cell as it was.", "In our tests the cohesive energies of 22 transition metals missed by 0.4 eV per atom on average, and a compound carries its elements' errors in proportion.", "The states at the Fermi level are averaged over about 0.1 eV.", "A label such as Zn1 counts that element's sites, in the structure's order.", "The formation energy is relative to ω-Zr (lower in r²SCAN than its usual form), hcp Zn and fcc Al."], "structure": {"cell": {"a": 4.054, "b": 4.072, "c": 8.053}, "sites": [["Zr", "2q", 0, 0, 0.2515], ["Zn", "1e", 0, 0.5, 0], ["Zn", "2t", 0.5, 0.5, 0.2482], ["Al", "1b", 0.5, 0, 0], ["Al", "1d", 0.5, 0, 0.5], ["Al", "1g", 0, 0.5, 0.5]], "relaxed_in": "r²SCAN", "before_relaxation": {"source": "a calculated one from the Open Quantum Materials Database", "space_group": "Pmmm", "cell": {"a": 4.07, "b": 4.099, "c": 8.083}, "sites": [["Zr", "2q", 0, 0, 0.2519], ["Zn", "1e", 0, 0.5, 0], ["Zn", "2t", 0.5, 0.5, 0.2485], ["Al", "1b", 0.5, 0, 0], ["Al", "1d", 0.5, 0, 0.5], ["Al", "1g", 0, 0.5, 0.5]]}}, "values": {"formation_energy_eV_per_atom": -0.484, "energy_above_hull_meV_per_atom": 6, "cohesive_energy_eV_per_atom": 3.81, "band_gap_eV": 0.0, "states_at_fermi_level_per_eV_per_atom": 0.28, "unenhanced_sommerfeld_coefficient_mJ_per_K2_per_mol_of_atoms": 0.67, "density_g_per_cm3": 5.74, "volume_Å3_per_atom": 16.62, "magnetic_order": "none", "dimensions_of_bonding": 3, "is_polar": false, "nearest_neighbours_Å": {"Zn–Al": 2.85, "Zn–Zn": 2.85, "Zr–Al": 2.85}, "neighbours": {"Zr": "6 Al (4 at 2.85 and 2 at 2.87 Å) and 6 Zn at 2.87 Å [cuboctahedron]", "Zn1": "4 Zn at 2.85 Å, 4 Zr at 2.87 Å and 4 Al at 2.87 Å [cuboctahedron]", "Zn2": "2 Zn at 2.85 Å, 6 Al (2 at 2.85 and 4 at 2.87 Å) and 4 Zr at 2.87 Å [cuboctahedron]", "Al1": "8 Zn (4 at 2.85 and 4 at 2.87 Å) and 4 Zr at 2.87 Å [cuboctahedron]", "Al2": "4 Zr at 2.85 Å, 4 Al at 2.87 Å and 4 Zn at 2.87 Å [cuboctahedron]", "Al3": "4 Zr at 2.85 Å, 4 Zn at 2.87 Å and 4 Al at 2.87 Å [cuboctahedron]"}, "lowest_mixture_of_other_formulas": [{"formula": "ZrZn2Al", "space_group": "P4/mmm", "share_of_atoms": 0.5, "formation_energy_eV_per_atom": -0.435, "structure_is_from": "Alexandria"}, {"formula": "ZrZnAl2", "space_group": "P4/mmm", "share_of_atoms": 0.5, "formation_energy_eV_per_atom": -0.516, "structure_is_from": "the Materials Project"}], "energy_above_that_mixture_meV_per_atom": -9}, "notes_on_the_results": {"notes": ["The crystal lies 6 meV per atom above another structure of this formula, one from our own calculations in space group Im-3m. That structure has a formation energy of −0.490 eV per atom and 16.6 Å³ per atom, and is listed with 16 atoms in its primitive cell. On its own mesh of k-points, that structure's gap is zero in r²SCAN.", "No lower state came from starting with parallel spins."]}, "run_times": {"relaxation_and_ground_state": ["The learned potential PET-MAD, first guess at the structure, which DFT may not use (8 atoms): 13 s on 4 vCPUs (AMD EPYC).", "r²SCAN single point, 5 runs (8 atoms): from 7 s (216 k-points, light settings) to 16 s (648 k-points) on 4 vCPUs (AMD EPYC), summing to 56 s.", "r²SCAN relaxation, 2 runs (8 atoms): 9 s (294 k-points, 5 steps) and 11 s (648 k-points, 4 steps) on 16 vCPUs (Intel Xeon).", "r²SCAN single point with band energies (8 atoms, 320 k-points, bands at 292 k-points): 8 s on 16 vCPUs (AMD EPYC).", "Together these used 12 vCPU-minutes."]}}